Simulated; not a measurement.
{"formula": "Ga7AlAs8", "space_group": "F-43m", "property": "elastic stiffness", "method": {"name": "r²SCAN, from the stresses under strains of about 1% with the atoms relaxed, at 0 K", "program": "dft", "known_error": "In our tests of r²SCAN on semiconductors and insulators without moments, the bulk modulus was typically 6% from the measured one (167 crystals), and the shear modulus 4%, mostly too high (57)."}, "notes": ["The constants are the independent ones, in Voigt's notation.", "The first three moduli are a polycrystal's, as Hill's means of Reuss's and Voigt's bounds, and they give the sound speeds and the Debye temperature. The hydrostatic bulk modulus is a single crystal's, in the limit of zero pressure. The minimum conductivity is Cahill's estimate of what vibrations alone would carry in the same solid fully disordered, at high temperature, and isn't the crystal's.", "An elastically stable crystal can still have unstable vibrations."], "structure": {"cell": {"a": 11.337}, "sites": [["Ga", "4a", 0, 0, 0], ["Ga", "24g", 0.0002, 0.25, 0.25], ["Al", "4b", 0.5, 0.5, 0.5], ["As", "16e", 0.3751, 0.3751, 0.3751], ["As", "16e", 0.875, 0.875, 0.875]], "relaxed_in": "r²SCAN", "starting_structure": "an ordered model of a disordered alloy, made by putting other elements into a structure from the Materials Project or the Crystallography Open Database and relaxing it with the learned potential PET-OMat"}, "values": {"bulk_modulus_GPa": 72.8, "shear_modulus_GPa": 47.3, "young_modulus_GPa": 117, "poisson_ratio": 0.23, "elastically_stable": true, "elastic_constants_GPa": {"C11": 117, "C12": 50.7, "C44": 60.0}, "density_g_per_cm3": 5.08, "hydrostatic_bulk_modulus_GPa": 72.8, "bulk_modulus_bounds_GPa": [72.8, 72.8], "shear_modulus_bounds_GPa": [45.3, 49.3], "universal_anisotropy_index": 0.44, "bulk_over_shear_modulus": 1.54, "young_moduli_along_x_y_z_GPa": [86.6, 86.6, 86.6], "linear_compressibilities_along_x_y_z_per_TPa": [4.57, 4.57, 4.57], "longitudinal_sound_speed_km_per_s": 5.17, "transverse_sound_speed_km_per_s": 3.05, "mean_sound_speed_km_per_s": 3.38, "debye_temperature_K": 355, "minimum_lattice_thermal_conductivity_W_per_m_K": 0.78}, "ground_state": {"method": "r²SCAN", "program": "dft", "energy_above_hull_meV_per_atom": 1, "magnetic_order": "none"}, "notes_on_the_results": {"notes": ["The remaining notes are on the crystal's structure and ground state.", "At its size, the gap in r²SCAN is typically 20 to 40% too narrow, by our tests, and can be under half the real one."]}, "run_times": {"this_property": ["r²SCAN relaxation in a fixed cell for the elastic constants, 2 runs (16 atoms, 4×4×4 k-mesh, 4 steps): 18 to 27 s each on 16 vCPUs (AMD EPYC)."]}}